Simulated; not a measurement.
{"formula": "Sr3Zn3In", "space_group": "Cmcm", "property": "Bader charges", "method": {"name": "r²SCAN, with Bader's analysis of the density", "program": "our DFT code", "known_error": "In our tests on over 100 crystals, our DFT code's and VASP's mean charges of an element differed by 0.01 e in the median, and by about 0.3 e at most, in perchlorates, where our DFT code's match a calculation with all the electrons."}, "notes": ["Sites are numbered by element in the order of the structure's list, and are given only where an element's atoms differ by 0.05 e or more.", "A Bader charge is not an oxidation state: in a salt it's usually smaller, and in an alloy it also counts how the atoms share the space.", "Our own script averages the atoms' charges, and gives any maximum of the density on a bond between two like atoms of a non-metal or metalloid to those atoms.", "Electrons between the atoms, as in an electride, count as an atom's unless the density has a maximum there."], "values": {"mean_charges_e": {"Sr": 1.26, "Zn": -0.89, "In": -1.1}, "charges_of_unlike_sites_e": {"Zn1": -1.22, "Zn2": -0.73}, "mean_basin_volumes_Å3": {"Sr": 22.8, "Zn": 30.5, "In": 39.4}}, "structure": {"cell": {"a": 4.679, "b": 11.509, "c": 14.815}, "sites": [["Sr", "4c", 0, 0.0101, 0.25], ["Sr", "8f", 0, 0.2813, 0.6033], ["Zn", "4c", 0, 0.3142, 0.25], ["Zn", "8f", 0, 0.431, 0.0958], ["In", "4a", 0, 0, 0]], "relaxed_in": "r²SCAN", "starting_structure": "a calculated one from the Alexandria database"}, "ground_state": {"method": "r²SCAN", "program": "our DFT code", "energy_above_hull_meV_per_atom": 16, "magnetic_order": "none"}, "run_times": {"this_property": ["Our DFT code, r²SCAN single point with Bader charges (14 atoms, 288 k-points): 22 s on 16 vCPUs (AMD EPYC)."]}}